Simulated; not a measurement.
{"formula": "MgFe2NiC", "space_group": "P4/mmm", "property": "Bader charges", "method": {"name": "r²SCAN, with Bader's analysis of the density", "program": "our DFT code", "known_error": "In our tests on over 100 crystals, our DFT code's and VASP's mean charges of an element differed by 0.01 e in the median, and by about 0.3 e at most, in perchlorates, where our DFT code's match a calculation with all the electrons."}, "notes": ["A Bader charge is not an oxidation state: in a salt it's usually smaller, and in an alloy it also counts how the atoms share the space.", "Our own script averages the atoms' charges, and gives any maximum of the density on a bond between two like atoms of a non-metal or metalloid to those atoms.", "Electrons between the atoms, as in an electride, count as an atom's unless the density has a maximum there.", "The remaining notes are on the crystal's structure and ground state.", "r²SCAN puts the magnetic metals Cr, Fe and Co too low in energy beside many of their compounds, so one that has been made can seem unstable, most of all where that element is among its competing phases.", "r²SCAN can give a metal moments that are too large, or that the real one lacks, and can choose the wrong order."], "caution": "The crystal's structure or ground state is in some doubt; see the notes after the results.", "values": {"mean_charges_e": {"Mg": 1.57, "Fe": 0.08, "Ni": -0.31, "C": -1.42}, "mean_basin_volumes_Å3": {"Mg": 5.4, "Fe": 14.0, "Ni": 14.5, "C": 9.4}}, "structure": {"cell": {"a": 3.857, "c": 3.859}, "sites": [["Mg", "1a", 0, 0, 0], ["Fe", "2e", 0, 0.5, 0.5], ["Ni", "1c", 0.5, 0.5, 0], ["C", "1d", 0.5, 0.5, 0.5]], "relaxed_in": "r²SCAN", "starting_structure": "a calculated one from the Alexandria database"}, "ground_state": {"method": "r²SCAN", "program": "our DFT code", "energy_above_hull_meV_per_atom": 122, "magnetic_order": "antiferromagnetic"}, "notes_on_the_results": {"notes": ["The remaining notes are on the crystal's structure and ground state.", "In its magnetic order, a distortion strains the crystal by up to 2.6%, which is averaged out in the structure that is given."]}, "run_times": {"this_property": ["Our DFT code, r²SCAN single point with Bader charges (10 atoms, 756 k-points, spin-polarised): 47 s on 16 vCPUs (AMD EPYC)."]}}